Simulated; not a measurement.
{"formula": "CuNbS3", "space_group": "Pnma", "property": "point defect", "of": {"defect": "Nb on Cu's site"}, "method": {"name": "r²SCAN supercell at one k-point, searched from several starting structures in PBEsol, corrected for its size, and set against HSE06's band edges", "program": "VASP 6.6.1, with our DFT code for the band edges and the permittivity, and pydefect 0.10.1 for the correction"}, "notes": ["Charges from +4 to 0 were calculated, in a supercell of 60 atoms whose images lie 9.5 Å apart. There, at one mean-value k-point, away from Γ, VASP relaxed 21 defect structures with PBEsol, and then, with r²SCAN, the best at each charge that the defect held. A relaxation stops, often at its first step in the second functional, once it is predicted to gain under 4 meV more in the first or 8 meV in the second, and that gain is counted. One that runs out of steps may have up to 50 meV left. The size correction (after Kumagai and Oba) uses a static permittivity of 9 to 55 by axis, from our DFT code's perturbation theory with r²SCAN. That functional gives this crystal a direct gap of only 0.54 eV, so the permittivity is a rough one, from a coarse k-mesh that avoids the points of high symmetry.", "The remaining notes are on the crystal's structure and ground state.", "r²SCAN puts Cu's and Ag's filled d levels too high, so such a compound's gap is typically 0.6 to 1.1 eV too narrow, and can close."], "caution": "Some of these results are doubtful; see the notes after them.", "structure": {"cell": {"a": 9.542, "b": 3.512, "c": 11.926}, "sites": [["Cu", "4c", 0.2287, 0.25, 0.2132], ["Nb", "4c", 0.3944, 0.25, 0.8657], ["S", "4c", 0.277, 0.25, 0.3988], ["S", "4c", 0.4182, 0.25, 0.0986], ["S", "4c", 0.4157, 0.25, 0.6748]], "relaxed_in": "r²SCAN", "starting_structure": "a calculated one from the Open Quantum Materials Database"}, "values": {"host_band_gap_eV": 1.01, "stable_charges": [3, 1, 0], "further_charges_may_be_stable": true, "transition_levels": [{"charges": "+3/+1", "above_valence_band_eV": 0.61, "below_conduction_band_eV": 0.4}, {"charges": "+1/0", "above_valence_band_eV": 0.8, "below_conduction_band_eV": 0.22}], "formation_energy_with_fermi_level_at_valence_band_top_eV": {"+4": 0.48, "+3": -0.32, "+2": 0.35, "+1": 0.91, "0": 1.71}, "formation_energy_with_fermi_level_in_mid_gap_eV": 1.2, "growth_for_these_energies": {"favours_the_defect": "most", "chemical_potentials_from_elements_at_0_K_eV": {"Nb": -3.1, "Cu": -0.47}, "in_equilibrium_with": ["solid CuNb₄S₈ from our own calculations", "solid Cu₃NbS₄ from the Materials Project"]}, "opposite_growth": {"chemical_potentials_from_elements_at_0_K_eV": {"Nb": -3.86, "Cu": -0.62}, "in_equilibrium_with": ["elemental S", "solid Cu₃NbS₄ from the Materials Project"], "adds_to_formation_energy_eV": 0.61}, "unpaired_electrons": {"+3": 1, "+1": 1, "0": 0}, "capture_of_a_carrier": {"charge_before": 1, "captures": "hole", "zero_phonon_line_eV": 0.56, "relaxation_energy_eV": null, "mean_phonon_energy_meV": null, "huang_rhys_factor": null, "classical_barrier_to_nonradiative_capture_eV": null, "emission_peak_if_radiative_eV": null, "emission_width_at_300_K_eV": null}}, "ground_state": {"method": "r²SCAN", "program": "our DFT code", "energy_above_hull_meV_per_atom": 0, "magnetic_order": "none"}, "notes_on_the_results": {"notes": ["Aligned by the mean electrostatic potential, HSE06's valence-band top lies 0.43 eV below r²SCAN's, and its conduction-band bottom 0.09 eV above r²SCAN's, whose gap is 0.50 eV with the supercell's settings. Unless it is said below, a deep level stays put while those edges move, so its depth changes by that edge's shift.", "The level (+3/+1) takes more than one electron at once, but there the charge +2 lies 0.05 eV higher, so near that a negative U isn't shown.", "At a charge of +3, with one unpaired electron and 79% of the atoms' spin on three Nb, it has 4 S at 2.26 to 2.36 Å, where Cu had 4 S at 2.27 Å. At a charge of +1, with one unpaired electron and 82% of the atoms' spin on three Nb, it has 4 S at 2.33 to 2.42 Å, where Cu had 4 S at 2.27 Å. At a charge of 0, it has 4 S at 2.33 to 2.46 Å and 2 Nb at 2.80 Å, where Cu had 4 S at 2.27 Å and 2 Nb at 2.79 Å.", "At a charge of +1 the defect can capture a hole from the valence-band top, which frees 0.56 eV. The energy that the atoms then give to phonons is uncertain, since before they move the captured carrier may lie partly in a band, so it isn't given, and nor is what follows from it. Any error in HSE06's gap passes into these energies. This capture is at the level (+2/+1), 0.56 eV above the valence-band top and 0.45 eV below the conduction-band bottom. That isn't among the levels above, since the state at a charge of +2 misses being stable by 0.05 eV where it comes nearest. In that state, with two unpaired electrons and 89% of the atoms' spin on four Nb, it has 4 S at 2.31 to 2.37 Å, where Cu had 4 S at 2.27 Å. Transitions within Nb's own d or f shells weren't calculated.", "Where Nb has a partly filled d or f shell, its levels are less sure, since r²SCAN misplaces such a shell. No run was made at a negative charge, since the search stops where PBEsol shows no level of the defect's own for more electrons, so such a state isn't ruled out.", "Where this defect's charge is +4, an atom has left its site, or a carrier lies some way off, so the defect has no clear centre. The size correction's point charge is then put at whichever of several places, among the defect's parts, makes the correction largest. One point charge describes so extended a defect only roughly, so that energy and its levels are less sure.", "With the Fermi level less than 0.11 eV above the valence-band top its energy is below zero, so it would form until it had pushed the Fermi level back.", "At a charge of +4, where it isn't stable, the last carriers may be the band's own, which only so small a cell holds near the defect. Each charge's spin was chosen at a k-point that splits degenerate levels, and in PBEsol unless another came close there, so a higher one may be the true one. Only the nearest neighbours are listed, so longer bonds may be left out."], "on_the_method": {"known_error": "This sort of defect wasn't checked systematically, but donors' levels deeper than 0.1 eV were 0.4 eV from measured ones on average, and anion vacancies' 0.6 eV; formation energies were 0.5 eV off for Schottky and Frenkel pairs, nearly all in halides, and a like calculation of neutral oxygen vacancies was 0.8 eV off."}}, "run_times": {"this_property": ["Our DFT code, r²SCAN single point (20 atoms, 24 k-points): 18 s on 4 vCPUs (Intel Xeon).", "Our DFT code, HSE06 single point with band energies (20 atoms, 48 k-points, bands at 3 k-points): 2.5 min on 32 vCPUs (Intel Xeon).", "Our DFT code, r²SCAN single point with band energies (20 atoms, 48 k-points, bands at 4 k-points): 21 s on 4 vCPUs (Intel Xeon).", "Our DFT code, r²SCAN DFPT permittivity and Born charges with their ground state (20 atoms, 24 k-points): 5.8 min on 16 vCPUs (Intel Xeon).", "Our DFT code, r²SCAN DFPT Γ-point phonons with their ground state (20 atoms, 24 k-points): 45 min on 16 vCPUs (Intel Xeon).", "pydefect, finite-size charge corrections, 24 runs: 2 to 4 s each on 4 vCPUs (AMD EPYC), summing to 54 s.", "Its runs, timed or not, include those on the perfect crystal, and any on an element, but not those behind its hull of competing phases."]}}